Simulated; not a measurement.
{"material": "amorphous SiO₂/largely crystalline HfO₂ with an oxide layer of 50% B and 50% Ce", "family": "dipole layers between amorphous silica and largely crystalline hafnia", "design": {"dopant": "B", "codopant": "Ce", "share": 50}, "added_cations_1e14_per_cm2": {"B": 3.63, "Ce": 3.63}, "method": "Learned potentials made this structure. NEP89 quenched the two films, and PET-MAD relaxed them, and then, with every mass set to 25 u, melted the middle of the stack at 5000 K, held it at 3200 K for 4.5 ps, cooled it to 1400 K in 9 ps and then to 100 K, and relaxed it. r²SCAN at 500 eV (PAW, Γ point, dipole correction) then relaxed it for up to 12 steps, towards 0.12 eV/Å. Atoms tagged 0 stayed where the potentials put them, and those tagged 2 moved as one body. The undoped stacks' and crystalline oxides' values were calculated beforehand in the DFT code, with the same PAW files. A threshold shift is the vacuum step of a blank, which is the same stack with a layer of HfO₂, less this stack's.", "check_against_measurements": "This method missed its check: for six elements, differences between mean shifts were 0.32 V off, where 0.25 was allowed and predicting no change gives 0.44. That supports a large change's direction, and not its size. The other quantities are unchecked. No measured shift was compared for B. No measured shift was compared for Ce.", "limits": "There is no silicon channel, gate metal or fixed charge, and the layer was put at the interface by hand. The potentials have no explicit long-range electrostatics. PET-MAD's energies favour large dipoles more than r²SCAN's do, so it probably exaggerates differences between layers. The slab's free faces can set its gap. The melt's height is fixed by an assumed volume for each oxide, which the added thickness mostly repeats.", "note": "This is one small glass. Its step scatters from glass to glass by 0.6 to 1.2 V, depending on the layer, so only the mean of many is a prediction. A state's shares are as the DFT code divides it among the atoms, and another division would give other shares.", "zero_of_the_shifts": "The blank only adds HfO₂ to HfO₂, which should shift nothing, yet its vacuum step lies 0.26 ± 0.05 V from that of the stack with no layer, for an unknown cause. So the zero of these shifts is unsure by about that much, and those from the blank were mostly more negative than the measured ones.", "threshold_shift_of_all_cells_V": {"mean": -0.518, "standard_error": 0.064, "cells": 124, "mean_from_the_stack_with_no_layer": -0.257}, "r2SCAN": {"vacuum_step_hafnia_less_silica_eV": -0.703, "slab_gap_eV": 1.159, "highest_filled_state_shares": {"Si": 0.0, "O": 0.95, "Hf": 0.05, "Ce": 0.01, "B": 0.0}, "lowest_empty_state_shares": {"Si": 0.0, "O": 0.05, "Hf": 0.0, "Ce": 0.95, "B": 0.0}, "threshold_shift_V": -0.923, "largest_force_left_eV_per_angstrom": 0.092, "dopants": {"B": {"effective_coordination_number": 2.96, "oxygen_bond_angstrom": 1.371, "share_of_its_oxygens_on_Si": 0.42, "share_of_its_oxygens_on_Hf": 0.75}, "Ce": {"effective_coordination_number": 5.44, "oxygen_bond_angstrom": 2.243, "share_of_its_oxygens_on_Si": 0.5, "share_of_its_oxygens_on_Hf": 0.68}}, "Si_O_Si_bridges": 38, "oxygens_on_one_Si": 20, "O_O_bonds": 0}, "structure_from_the_learned_potentials": {"cell_angstrom": [10.5, 10.5, 29.0], "elements": "Si Si O O Si O O Si O Si Si Si O O O O Si Si O O O O Si O O O O O Si O Si O O O O O Si O Si O Si O O O O O O O O O Si O Si Si Si Si O Si O O O O O Si Si O O O O O O Si O O O O O O Hf O O O O O Hf O O Hf O Hf O O Hf O O O Hf Hf O Hf Hf O O Hf O O O O Hf Hf O Hf Hf Hf O O O O Hf O O O O O O O Hf O Hf Hf O O Hf O O O O Hf Hf Hf O Hf O O O O Ce O O Ce B O Ce O O B O O O B O O O Ce O B", "tags": "1001111011100101110100101010010110101001110001111110100011100001001110101122122121122222211111211212222112122221212111122211111121222121212111221111111111111111111111", "positions_angstrom": [[8.227, 6.722, 11.332], [10.06, 7.42, 6.365], [2.42, 7.739, 7.504], [3.747, 7.653, 9.621], [1.414, 6.386, 15.265], [0.755, 3.404, 9.601], [5.938, 8.97, 16.067], [6.4, 3.985, 6.912], [4.358, 9.313, 11.612], [3.558, 0.221, 11.463], [7.647, 2.723, 14.797], [7.18, 6.887, 6.059], [9.618, 8.591, 7.417], [7.947, 9.641, 17.844], [2.889, 2.609, 8.428], [8.89, 9.761, 11.748], [10.272, 3.175, 10.891], [7.545, 4.0, 9.748], [6.654, 5.325, 5.969], [7.603, 5.422, 10.579], [2.307, 5.9, 5.708], [6.117, 7.909, 5.328], [3.064, 6.307, 10.278], [0.992, 3.598, 6.902], [3.89, 4.872, 10.014], [8.722, 7.001, 5.5], [9.514, 7.247, 10.534], [6.251, 1.048, 8.476], [8.091, 9.01, 7.782], [3.46, 6.594, 11.91], [3.432, 8.661, 8.354], [2.09, 0.308, 10.716], [6.739, 8.495, 13.845], [0.709, 1.144, 8.349], [6.28, 3.036, 10.16], [4.889, 4.062, 7.481], [8.282, 7.768, 14.212], [2.571, 5.163, 8.182], [4.986, 8.916, 5.954], [1.444, 7.788, 16.125], [1.46, 10.461, 9.252], [9.39, 8.898, 14.317], [0.806, 8.001, 5.461], [0.138, 6.085, 7.126], [6.625, 2.439, 6.331], [8.719, 3.714, 15.577], [6.714, 0.381, 10.975], [8.488, 6.747, 12.939], [0.103, 1.873, 11.832], [8.819, 3.111, 10.146], [0.516, 7.89, 10.642], [2.778, 10.134, 8.347], [7.649, 9.589, 10.81], [1.266, 2.675, 8.237], [3.678, 4.028, 8.548], [6.469, 0.862, 6.851], [1.472, 6.596, 10.266], [3.887, 0.51, 14.452], [7.994, 7.122, 15.657], [7.447, 4.266, 8.111], [7.717, 10.283, 6.795], [4.834, 8.659, 7.56], [3.55, 8.438, 5.267], [5.932, 1.446, 10.027], [1.484, 5.181, 6.956], [7.299, 7.582, 7.545], [4.421, 1.288, 10.574], [8.007, 9.488, 9.273], [8.675, 1.892, 13.854], [5.354, 0.035, 5.926], [0.633, 9.092, 9.502], [2.321, 7.546, 5.889], [1.722, 6.519, 13.641], [9.995, 3.575, 18.327], [3.662, 4.506, 23.682], [6.108, 8.001, 23.73], [7.65, 0.71, 19.94], [6.427, 6.249, 21.918], [7.544, 1.001, 22.198], [3.86, 7.588, 13.935], [3.707, 6.246, 21.721], [3.188, 0.687, 12.98], [2.593, 1.19, 20.068], [8.961, 9.748, 21.721], [7.545, 4.5, 22.204], [8.915, 8.001, 23.678], [3.661, 1.002, 23.673], [2.296, 7.998, 22.199], [6.103, 0.996, 23.722], [9.482, 4.902, 16.992], [3.069, 9.981, 15.403], [1.468, 1.61, 17.521], [9.235, 9.814, 19.547], [2.957, 6.665, 18.174], [8.909, 1.003, 23.674], [6.82, 3.742, 13.792], [3.555, 3.726, 15.717], [10.209, 6.249, 23.307], [4.834, 0.938, 18.894], [2.296, 4.5, 22.204], [4.961, 9.747, 23.301], [6.426, 2.751, 21.915], [1.181, 9.75, 21.92], [5.28, 7.686, 12.418], [0.092, 6.196, 18.249], [6.106, 4.496, 23.733], [2.772, 9.35, 17.879], [8.955, 2.754, 21.721], [4.958, 6.247, 23.309], [2.293, 1.001, 22.202], [3.706, 2.757, 21.723], [9.074, 6.392, 19.688], [7.548, 7.998, 22.203], [4.051, 2.902, 19.475], [1.177, 6.248, 21.912], [1.847, 3.434, 14.654], [5.092, 8.514, 19.638], [0.125, 9.466, 17.84], [0.882, 2.434, 19.231], [8.913, 4.506, 23.679], [3.709, 9.746, 21.717], [1.176, 2.749, 21.912], [10.329, 8.037, 19.977], [8.077, 6.0, 17.914], [2.299, 3.927, 19.948], [2.545, 8.062, 20.136], [7.189, 7.791, 17.415], [7.589, 4.764, 20.088], [10.208, 9.748, 23.308], [4.289, 6.73, 19.616], [0.858, 7.997, 23.729], [0.852, 1.001, 23.731], [4.958, 2.749, 23.308], [0.602, 0.729, 14.849], [0.856, 4.497, 23.729], [10.337, 0.907, 19.82], [3.665, 8.0, 23.672], [1.231, 7.846, 18.491], [10.207, 2.75, 23.306], [3.695, 9.928, 19.598], [4.103, 1.914, 15.137], [1.367, 10.452, 16.547], [6.432, 9.748, 21.91], [8.955, 6.251, 21.721], [0.9, 8.569, 12.04], [10.32, 4.338, 12.018], [0.016, 3.234, 13.905], [7.031, 8.002, 11.164], [2.76, 5.692, 15.833], [10.458, 10.332, 13.019], [6.423, 4.277, 19.569], [7.798, 7.888, 19.783], [3.834, 7.708, 16.403], [5.159, 4.82, 19.857], [4.998, 4.78, 14.853], [5.92, 4.796, 13.857], [3.729, 3.416, 17.641], [6.282, 3.109, 18.904], [0.098, 5.495, 15.402], [2.919, 6.903, 13.187], [6.912, 1.895, 15.98], [5.916, 5.86, 12.958], [5.432, 6.887, 17.701], [6.837, 1.111, 18.016], [5.348, 10.306, 14.154], [6.039, 9.333, 14.764]]}, "structure_after_r2SCAN": {"cell_angstrom": [10.5, 10.5, 29.0], "elements": "Si Si O O Si O O Si O Si Si Si O O O O Si Si O O O O Si O O O O O Si O Si O O O O O Si O Si O Si O O O O O O O O O Si O Si Si Si Si O Si O O O O O Si Si O O O O O O Si O O O O O O Hf O O O O O Hf O O Hf O Hf O O Hf O O O Hf Hf O Hf Hf O O Hf O O O O Hf Hf O Hf Hf Hf O O O O Hf O O O O O O O Hf O Hf Hf O O Hf O O O O Hf Hf Hf O Hf O O O O Ce O O Ce B O Ce O O B O O O B O O O Ce O B", "tags": "1001111011100101110100101010010110101001110001111110100011100001001110101122122121122222211111211212222112122221212111122211111121222121212111221111111111111111111111", "positions_angstrom": [[8.205, 6.799, 11.322], [10.06, 7.42, 6.365], [2.42, 7.739, 7.504], [3.779, 7.642, 9.605], [1.358, 6.611, 15.148], [0.762, 3.44, 9.576], [5.845, 9.233, 15.92], [6.4, 3.985, 6.912], [4.265, 9.456, 11.499], [3.504, 0.375, 11.38], [7.561, 2.988, 14.636], [7.18, 6.887, 6.059], [9.618, 8.591, 7.417], [7.811, 10.028, 17.694], [2.889, 2.609, 8.428], [8.957, 9.911, 11.637], [10.273, 3.278, 10.868], [7.547, 4.054, 9.75], [6.654, 5.325, 5.969], [7.591, 5.491, 10.565], [2.307, 5.9, 5.708], [6.117, 7.909, 5.328], [3.055, 6.31, 10.256], [0.992, 3.598, 6.902], [3.882, 4.872, 10.012], [8.722, 7.001, 5.5], [9.508, 7.292, 10.526], [6.251, 1.048, 8.476], [8.091, 9.01, 7.782], [3.445, 6.658, 11.864], [3.432, 8.661, 8.354], [2.022, 0.399, 10.673], [6.693, 8.719, 13.726], [0.709, 1.144, 8.349], [6.289, 3.082, 10.149], [4.889, 4.062, 7.481], [8.242, 8.01, 14.134], [2.571, 5.163, 8.182], [4.986, 8.916, 5.954], [1.343, 8.05, 15.939], [1.443, 10.461, 9.22], [9.367, 9.128, 14.182], [0.806, 8.001, 5.461], [0.138, 6.085, 7.126], [6.625, 2.439, 6.331], [8.547, 4.057, 15.419], [6.68, 0.427, 10.966], [8.447, 6.901, 12.931], [0.112, 2.002, 11.824], [8.826, 3.17, 10.122], [0.52, 7.902, 10.607], [2.778, 10.134, 8.347], [7.675, 9.68, 10.78], [1.266, 2.675, 8.237], [3.678, 4.028, 8.548], [6.469, 0.862, 6.851], [1.468, 6.61, 10.212], [3.85, 0.78, 14.332], [7.968, 7.411, 15.604], [7.447, 4.266, 8.111], [7.717, 10.283, 6.795], [4.834, 8.659, 7.56], [3.55, 8.438, 5.267], [5.926, 1.501, 10.006], [1.484, 5.181, 6.956], [7.299, 7.582, 7.545], [4.392, 1.402, 10.485], [8.008, 9.546, 9.244], [8.632, 2.153, 13.762], [5.354, 0.035, 5.926], [0.635, 9.09, 9.46], [2.321, 7.546, 5.889], [1.681, 6.685, 13.533], [9.852, 3.994, 18.119], [3.52, 4.92, 23.505], [5.966, 8.415, 23.553], [7.539, 1.119, 19.786], [6.285, 6.663, 21.741], [7.402, 1.415, 22.021], [3.807, 7.807, 13.813], [3.564, 6.66, 21.544], [3.137, 0.919, 12.864], [2.434, 1.596, 19.878], [8.819, 10.162, 21.544], [7.403, 4.914, 22.027], [8.773, 8.415, 23.502], [3.519, 1.416, 23.496], [2.154, 8.412, 22.022], [5.96, 1.41, 23.546], [9.277, 5.308, 16.8], [2.982, 10.272, 15.256], [1.323, 2.033, 17.321], [9.11, 10.213, 19.376], [2.8, 7.035, 18.037], [8.767, 1.417, 23.497], [6.705, 3.91, 13.571], [3.525, 4.013, 15.575], [10.067, 6.663, 23.13], [4.706, 1.332, 18.78], [2.154, 4.914, 22.027], [4.819, 10.161, 23.124], [6.284, 3.165, 21.738], [1.039, 10.164, 21.743], [5.228, 7.855, 12.294], [-0.095, 6.606, 18.045], [5.964, 4.91, 23.556], [2.624, 9.73, 17.705], [8.813, 3.168, 21.544], [4.816, 6.661, 23.132], [2.15, 1.415, 22.025], [3.564, 3.171, 21.546], [8.938, 6.774, 19.524], [7.405, 8.412, 22.026], [3.928, 3.293, 19.337], [1.035, 6.662, 21.735], [1.888, 3.717, 14.474], [4.945, 8.912, 19.361], [0.004, 9.855, 17.636], [0.747, 2.862, 19.038], [8.771, 4.92, 23.502], [3.567, 10.16, 21.54], [1.034, 3.163, 21.735], [10.187, 8.44, 19.797], [7.883, 6.35, 17.814], [2.159, 4.345, 19.775], [2.408, 8.474, 19.96], [7.041, 8.152, 17.346], [7.45, 5.141, 19.93], [10.066, 10.162, 23.132], [4.137, 7.118, 19.462], [0.716, 8.411, 23.552], [0.71, 1.415, 23.554], [4.816, 3.163, 23.131], [0.539, 1.068, 14.684], [0.714, 4.911, 23.552], [10.196, 1.32, 19.583], [3.523, 8.414, 23.495], [1.074, 8.226, 18.313], [10.065, 3.164, 23.129], [3.536, 10.327, 19.431], [4.082, 2.179, 15.024], [1.277, 10.85, 16.414], [6.29, 10.162, 21.733], [8.813, 6.665, 21.544], [0.946, 8.617, 11.972], [10.3, 4.478, 11.94], [-0.018, 3.416, 13.882], [7.044, 8.104, 11.117], [2.734, 5.983, 15.725], [10.579, 10.45, 12.882], [6.288, 4.676, 19.386], [7.647, 8.266, 19.605], [3.704, 8.036, 16.271], [5.025, 5.217, 19.684], [5.038, 5.032, 14.795], [5.875, 5.0, 13.728], [3.563, 3.726, 17.499], [6.156, 3.524, 18.69], [0.06, 5.702, 15.29], [2.885, 7.061, 13.098], [6.828, 2.148, 15.806], [5.88, 6.063, 12.837], [5.278, 7.203, 17.54], [6.702, 1.498, 17.877], [5.293, 10.548, 14.004], [5.977, 9.573, 14.616]]}, "run_times": ["melt and quench of 2 cells with the learned potential PET-MAD, 64 runs (166 atoms): 3,548 to 6,232 s each on 4 vCPUs (AMD EPYC, Intel Xeon).", "r²SCAN relaxation, 127 runs (166 atoms): 503 to 9,206 s each on 16 vCPUs (AMD EPYC, Intel Xeon).", "HSE06 single point, 4 runs (166 atoms): 653 to 1,732 s each on 16 vCPUs (AMD EPYC, Intel Xeon)."]}